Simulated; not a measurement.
{"material": "amorphous Hf₇₀Y₃₀ oxide", "nominal_atomic_percent": {"Hf": 24.56, "O": 64.91, "Y": 10.53}, "how_its_cells_were_made": "The learned potential PET-MAD-S 1.6 cooled 6 melts of about 98 atoms (starting temperature 4300 to 4500 K) at 95 to 290 K/ps, with its pressure corrected to DFT's, to 45% of their starting temperature, and then to 300 K in a few ps. VASP, in r²SCAN+rVV10 without spin, then relaxed each glass's atoms and volume at 0 K. Springs kept the hot anions from pairing. So fast a quench leaves more disorder than a real glass has, and the composition may really crystallise or unmix.", "cell": "Number 1 of 6. One cell's values scatter about the glass's.", "atoms_in_the_cell": {"Hf": 24, "O": 63, "Y": 10}, "structure": {"method": "A learned potential's quench, last relaxed in r²SCAN+rVV10 by our DFT code.", "cubic_cell_side_angstrom": 10.733, "positions_angstrom": {"Hf": [[1.47, 7.47, 9.41], [2.41, 5.59, 6.86], [8.03, 10.61, 0.4], [1.84, 10.48, 0.88], [9.92, 6.66, 4.83], [4.84, 3.89, 9.04], [4.07, 6.45, 0.87], [8.1, 0.51, 6.06], [8.27, 2.29, 8.71], [4.78, 9.86, 2.36], [0.39, 3.83, 8.81], [1.14, 5.04, 1.92], [3.92, 4.87, 3.51], [5.94, 2.27, 1.82], [9.94, 2.55, 0.97], [4.42, 9.78, 5.76], [2.83, 1.71, 3.63], [1.23, 8.79, 6.41], [8.65, 7.94, 8.38], [6.81, 7.44, 2.41], [10.61, 10.67, 8.82], [5.04, 7.41, 8.47], [9.95, 10.65, 3.56], [2.69, 2.62, 0.24]], "O": [[1.94, 3.75, 3.47], [1.12, 5.69, 8.58], [1.02, 1.56, 1.16], [2.93, 0.71, 10.02], [2.8, 6.38, 2.7], [1.04, 0.92, 3.88], [6.98, 6.66, 8.38], [4.78, 2.29, 7.84], [4.52, 2.98, 3.18], [9.33, 6.67, 9.84], [3.46, 1.01, 1.75], [1.03, 6.6, 5.66], [6.45, 4.5, 5.13], [7.99, 8.9, 1.6], [5.51, 5.74, 2.54], [6.92, 2.33, 3.56], [7.42, 2.35, 6.74], [2.75, 3.46, 9.17], [1.07, 10.64, 7.13], [3.31, 2.06, 5.5], [5.24, 8.11, 6.57], [9.06, 0.86, 1.96], [10.7, 8.4, 8.04], [8.81, 6.91, 6.53], [2.55, 7.66, 7.58], [7.02, 1.01, 9.7], [4.2, 0.16, 3.98], [7.46, 3.4, 1.2], [1.41, 3.74, 6.81], [10.68, 8.79, 4.76], [9.3, 3.62, 10.04], [3.6, 5.26, 5.33], [8.01, 9.42, 7.15], [9.54, 3.7, 7.58], [9.53, 1.44, 4.91], [6.11, 0.18, 5.84], [4.79, 2.73, 0.05], [5.23, 8.08, 1.29], [9.47, 1.09, 10.25], [6.14, 0.29, 1.37], [0.83, 3.85, 0.27], [5.74, 8.73, 3.77], [2.97, 9.15, 1.86], [0.29, 9.51, 2.06], [4.2, 5.47, 7.93], [5.38, 5.6, 10.36], [9.22, 0.81, 7.7], [8.33, 9.93, 4.47], [9.38, 4.72, 4.96], [3.13, 4.51, 1.2], [1.05, 9.42, 10.12], [0.0, 6.56, 2.92], [7.99, 6.92, 4.01], [3.42, 7.39, 9.96], [6.88, 3.89, 8.74], [9.02, 9.37, 9.87], [1.12, 6.69, 0.56], [5.68, 9.03, 9.34], [2.7, 8.94, 5.04], [10.13, 3.81, 2.55], [8.12, 6.17, 1.54], [0.73, 1.83, 8.9], [3.76, 10.49, 7.41]], "Y": [[9.78, 7.68, 1.0], [0.15, 3.12, 4.96], [7.68, 5.23, 10.36], [4.99, 0.32, 9.19], [1.65, 8.14, 3.3], [7.79, 4.81, 6.76], [7.17, 8.32, 5.5], [2.56, 1.69, 7.54], [5.58, 2.45, 5.45], [7.82, 4.41, 3.3]]}}, "density": {"method": "The volume that VASP's r²SCAN+rVV10 gave after the learned potential's quench.", "known_error": "It was 4% from the measured density (root mean square) in 45 oxide glasses and dense films.", "g_per_cm3": 8.3}, "thermal_conductivity": {"method": "Calculated by the harmonic theory of Allen and Feldman, in r²SCAN+rVV10 without spin, by our plane-wave PAW DFT code. That relaxed the cell's atoms again at its volume, to 0.003 eV/Å, and found its force constants by perturbation theory, at 500 eV and Γ. They were interpolated to 4×4×4 wavevectors, with the long-ranged forces of the Born charges. A mode's diffusivity sums its couplings to the others by the heat flux, and we gave that sum's delta function a Gaussian's standard deviation of 1.1 meV, which is four spacings of the lower half of the modes. The modes have Bose–Einstein statistics, and the structure is frozen at every temperature. Anharmonicity, the long free paths of sound waves, any electrons' heat and a film's interfaces are left out.", "known_error": "It usually reads low, and it failed its check on films. For about 55 bulk oxide glasses at room temperature, it gave a median 0.8 of the measured value, and 0.65 to 1.1 for eight in ten. About a quarter of those were measured as diffusivities, which we multiplied by our own heat capacities. For 19 oxide and nitride films the median was 0.8 too, but that range was 0.5 to 1.6, and it predicted the changes between one laboratory's films no better than assuming none. In–Zn and In–Ga–Zn oxides read 0.45 to 0.75, and no oxide of Hf or Zr could be checked. Other temperatures are nearly unchecked, and the cold values can be much lower still, as Si₃N₄'s was at 100 K.", "at_300_k_w_per_m_k": 0.861, "along_x_y_and_z_at_300_k_w_per_m_k": [0.906, 0.844, 0.832], "by_temperature_w_per_m_k": {"100 K": 0.44, "150 K": 0.602, "200 K": 0.719, "250 K": 0.802, "300 K": 0.861, "400 K": 0.933, "500 K": 0.972, "600 K": 0.996}}, "dielectric_response": {"method": "Perturbation theory in r²SCAN+rVV10 by our DFT code, on a shifted 2×2×2 mesh, with the ions' part from the harmonic modes at Γ. One soft mode can dominate that part in a cell.", "known_error": "These weren't themselves checked against measurements. In 356 oxide cells both constants were a median 2% above those of a method in VASP, whose static constant erred by about 25% against measured oxides. That one was 1.6 to 1.8 times too high for five of nine films with much La or Zr, and only 0.4 to 0.6 of the four highest measured constants, those of Nb₂O₅, SrTa₂O₆, LaLuO₃ and a bismuth borate.", "electronic_dielectric_constant": 4.27, "static_dielectric_constant": 19.9, "mean_born_charges_e": {"Hf": 4.98, "O": -2.51, "Y": 3.85}}, "notes_on_the_results": {"remarks": ["1 of the 6 melts showed Bragg peaks at first, and ended amorphous only when cooled again, faster."]}, "run_times": ["r²SCAN+rVV10 relaxation, perturbation theory with a field and Allen–Feldman sums in our DFT code (97 atoms): 741 s on 16 vCPUs (AMD EPYC)."]}